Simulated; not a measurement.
{"formula": "Sr2Cr2OSe2F2", "space_group": "I4/mmm", "property": "relaxed structure and formation energy", "method": {"name": "r²SCAN", "program": "dft", "known_error": "On oxides and halides in our tests, it missed measured formation enthalpies by 0.07 eV per atom and volumes by 1% on average. Its competing phases and elements may have used any of our builds. Put on one zero, their energies agreed within 0.13 meV per atom in nine of ten, but about one magnetic run in fifty ended in another state."}, "notes": ["A learned potential took the relaxation's first steps, and DFT finished it. No distortion of lower symmetry was looked for, except any that an order of spins or orbitals brings, so the crystal may be unstable against one.", "The hull is built from a list of measured and predicted phases of these elements, in the same method. Most of those were relaxed by a learned potential and then loosely by DFT, which in a few left the potential's cell as it was.", "In our tests the cohesive energies of 22 transition metals missed by 0.4 eV per atom on average, and a compound carries its elements' errors in proportion.", "Our list of phases has no other structure of this formula, so none was compared.", "r²SCAN can choose the wrong magnetic order, or give one to a crystal that really has none.", "r²SCAN puts the magnetic metals Cr, Fe and Co too low in energy beside many of their compounds, so this crystal's energy above the hull may be too high."], "caution": "Some of these results are doubtful; see the notes after them.", "values": {"formation_energy_eV_per_atom": -2.497, "energy_above_hull_meV_per_atom": 56, "cohesive_energy_eV_per_atom": 4.74, "band_gap_eV": 0.14, "gap_is_direct": false, "least_direct_gap_eV": 0.15, "density_g_per_cm3": 5.18, "volume_Å3_per_atom": 17.5, "magnetic_order": "antiferromagnetic", "kind_of_order_is_decided_in_this_method": true, "net_moment_μB_per_formula_unit": 0.0, "dimensions_of_bonding": 3, "is_polar": false, "nearest_neighbours_Å": {"Cr–O": 2.04, "Sr–F": 2.48, "Cr–Se": 2.75}, "neighbours": {"Sr": "4 F at 2.48 Å, 4 Se at 3.24 Å and 1 O at 3.33 Å", "Cr": "2 O at 2.04 Å (180° apart), 4 Se at 2.75 Å and 4 Cr at 2.88 Å [CrO₂Se₄ octahedron, angles 84 to 96°]", "O": "4 Cr at 2.04 Å and 2 Sr at 3.33 Å", "Se": "4 Cr at 2.75 Å and 4 Sr at 3.24 Å", "F": "4 Sr at 2.48 Å"}, "shortest_distances_of_other_pairs_Å": {"Sr–Cr": 3.9}, "lowest_mixture_of_other_formulas": [{"formula": "SrF2", "space_group": "Fm-3m", "share_of_atoms": 0.333, "formation_energy_eV_per_atom": -4.24, "structure_is_from": "the Materials Project"}, {"formula": "SrSe", "space_group": "Fm-3m", "share_of_atoms": 0.222, "formation_energy_eV_per_atom": -2.376, "structure_is_from": "the Materials Project"}, {"formula": "Cr3Se4", "space_group": "C2/m", "share_of_atoms": 0.194, "formation_energy_eV_per_atom": -0.826, "structure_is_from": "the Materials Project"}, {"formula": "Cr2O3", "space_group": "R-3c", "share_of_atoms": 0.185, "formation_energy_eV_per_atom": -2.435, "structure_is_from": "the Materials Project"}, {"formula": "Cr", "share_of_atoms": 0.065}], "energy_above_that_mixture_meV_per_atom": 56}, "structure": {"cell": {"a": 4.075, "c": 18.973}, "sites": [["Sr", "4e", 0, 0, 0.1755], ["Cr", "4c", 0, 0.5, 0], ["O", "2a", 0, 0, 0], ["Se", "4e", 0, 0, 0.4026], ["F", "4d", 0, 0.5, 0.25]], "relaxed_in": "r²SCAN", "before_relaxation": {"source": "a guess, made by putting other elements into a known structure and scaling its cell", "space_group": "I4/mmm", "cell": {"a": 4.098, "c": 18.73}, "sites": [["Sr", "4e", 0, 0, 0.1755], ["Cr", "4c", 0, 0.5, 0], ["O", "2a", 0, 0, 0], ["Se", "4e", 0, 0, 0.402], ["F", "4d", 0, 0.5, 0.25]]}}, "notes_on_the_results": {"notes": ["Through its 1 O, 4 Se and 4 F, Sr shares faces with 4 Sr and 4 Cr, edges with 4 Sr, and corners with 5 Sr and 8 Cr. Through its 2 O and 4 Se, Cr shares faces with 4 Sr and 4 Cr, edges with 2 Cr, and corners with 8 Sr and 2 Cr (Cr–O–Cr 180°).", "The formation energy is relative to fcc Sr (ferromagnetic in r²SCAN, unlike the real metal; the moments lower that metal by about 8 meV per Sr atom), antiferromagnetic bcc Cr, O₂ molecules, trigonal Se and F₂ molecules.", "The band gap is indirect, from the zone-boundary point k = (0, 0, 1) to Γ. The least direct gap lies at Γ. Here k is in the reciprocal axes of the conventional cell.", "Without a U, the gap in r²SCAN of a compound with moments on an open d shell can be several times too narrow."]}, "run_times": {"relaxation_and_ground_state": ["The learned potential PET-OMat, first guess at the structure, which DFT may not use (9 atoms): 9 s on 4 vCPUs (Intel Xeon).", "r²SCAN single point, 6 runs (9 atoms, spin-polarised): from 8 s (64 k-points) to 27 s (576 k-points) on 4 vCPUs (AMD EPYC), summing to 1.9 min.", "r²SCAN single point, 7 runs (spin-polarised, light settings): from 11 s (9 atoms, 400 k-points) to 70 s (36 atoms, 144 k-points) on 16 vCPUs (AMD EPYC), summing to 3.1 min.", "r²SCAN relaxation, 4 runs (spin-polarised): from 16 s (9 atoms, 243 k-points, 6 steps) to 44 s (36 atoms, 32 k-points, 6 steps) on 16 vCPUs, summing to 1.8 min.", "r²SCAN single point with band energies (9 atoms, 243 k-points, bands at 148 k-points, spin-polarised): 17 s on 16 vCPUs (AMD EPYC).", "r²SCAN single point with band energies (9 atoms, 243 k-points, bands at 8 k-points, spin-polarised): 34 s on 4 vCPUs (AMD EPYC).", "Together these used 93 vCPU-minutes."]}}